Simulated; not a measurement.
{"formula": "Ni2P5O15", "space_group": "P2/c", "property": "magnetic ground state among collinear orders", "method": {"name": "r²SCAN+U (U = 2.4 eV on Ni)", "program": "dft", "known_error": "On oxides and halides with a U in our tests, it told rightly whether a magnet has a net moment or is an antiferromagnet in 158 of 184, missed measured ordered moments by 0.3 μB on average, and gave an order to 10 of 11 that really have none. Its competing phases and elements may have used any of our builds. Put on one zero, their energies agreed within 0.13 meV per atom in nine of ten, but about one magnetic run in fifty ended in another state."}, "notes": ["The moments are spins alone, and a site's is that within a sphere whose radius is about 0.4 of its atom's shortest bond.", "A label such as O2 counts that element's sites, in the structure's order."], "caution": "Some of these results are doubtful; see the notes after them.", "values": {"magnetic_order": "ferromagnetic", "kind_of_order_is_decided_in_this_method": true, "net_moment_μB_per_formula_unit": 5.0, "magnetisation_T": 0.22, "site_moments_μB": {"Ni": 1.86, "O2": 0.09, "O3": 0.1, "O5": 0.07, "O7": 0.04, "O8": 0.1}, "spin_polarisation_at_fermi_level_percent": -100, "whole_band_gap_of_the_insulating_spin_eV": 6.4, "list_of_orders": [{"order": "parallel spins", "energy_meV_per_magnetic_atom": 0}, {"order": "spins opposed in none of the Ni–Ni pairs at 3.46 Å, all at 4.93 Å and none at 5.66 Å", "energy_meV_per_magnetic_atom": 5.1}, {"order": "spins opposed in all of the Ni–Ni pairs at 3.46 Å, none at 4.93 Å and none at 5.66 Å", "energy_meV_per_magnetic_atom": 7.0}, {"order": "spins opposed in none of the Ni–Ni pairs at 3.46 Å, none at 4.93 Å and all at 5.66 Å", "energy_meV_per_magnetic_atom": 10.8}]}, "structure": {"cell": {"a": 5.212, "b": 7.986, "c": 13.278, "beta": 106.9}, "sites": [["Ni", "4g", 0.0722, 0.2017, 0.4696], ["P", "2e", 0, 0.4263, 0.25], ["P", "4g", 0.357, 0.325, 0.894], ["P", "4g", 0.5112, -0.0148, 0.8596], ["O", "2f", 0.5, 1.095, 0.25], ["O", "4g", 0.0706, 0.3341, 0.1641], ["O", "4g", 0.1602, 0.3024, 0.9542], ["O", "4g", 0.2477, 0.4507, 0.7986], ["O", "4g", 0.1954, 0.0128, 0.584], ["O", "4g", 0.3617, 0.1585, 0.8259], ["O", "4g", 0.3572, 0.1217, 0.4113], ["O", "4g", 0.3599, 0.3685, 0.5487]], "relaxed_in": "r²SCAN+U (U = 2.4 eV on Ni)", "starting_structure": "a calculated one from the Materials Project"}, "ground_state": {"method": "r²SCAN+U", "program": "dft", "energy_above_hull_meV_per_atom": 70}, "notes_on_the_results": {"notes": ["By their coarse meshes of k-points, the list's energies can be several meV off.", "The polarisation is averaged over about 0.1 eV, and is negative since it favours the minority spin.", "The crystal's relaxation moved far from the starting structure.", "This is the lowest state found from 23 collinear starts. The list's distances and energies, per Ni, are from rougher runs with fewer k-points, on the structure relaxed from parallel spins. The list leaves out further states, from +11.6 up.", "The electrons with a U may settle in several states, and this is the lowest that a search found in this cell.", "The ground state's Fermi level lies about 0.1 eV below a gap of about 3.7 eV, with 2 holes between them for every 44 atoms. A functional without exact exchange, or a high symmetry, can spread out a carrier that the real crystal traps. It is a half-metal, with its gap in the majority spin.", "The crystal comes out as a metal with its U, which suits insulators: a U favours moments, and an order of charges or orbitals that would open a gap can be missed."]}}